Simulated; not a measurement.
{"fragment": "Ir(EtCp)(CO)2", "formula": "IrC9H9O2", "covered_by": "CO*, 9 in the cell, or 5.6 a nm²", "abbreviations": {"EtCp": "ethylcyclopentadienyl, C7H9"}, "face": "Ir(111)", "about": "Part of a network of reactions for the thermal atomic layer deposition of Ir on itself. The slab was cut from the crystal at rev-vdW-DF2's lattice (a = 3.859 Å), and is 11.1 Å thick, with its lowest 67% of atoms held. In rev-vdW-DF2's tests of this slab with Cl, CO and an adatom, a finer k-mesh than the energies' moved an energy of adsorption by up to 0.02 eV (1.0%), a wider cell (where the site was the same) by 0.05 eV (2.3%), and more held layers by 0.06 eV (2.9%), where the percentages are of those energies' mean size.", "method": "Plane-wave PAW DFT in our DFT code. rev-vdW-DF2 made the structures and vibrations, from starts that learned potentials proposed, and r²SCAN+rVV10, optB88-vdW and RPBE are single points on those structures. optB88-vdW is close kin to rev-vdW-DF2, so their agreement shows little. RPBE has no dispersion, so it binds large fragments too weakly, to the slab and to each other. A star marks what is adsorbed. Energies are electronic, with no zero-point energy unless they say so. PET-MAD ran with D3 dispersion. The slab is Ir150, with its lowest 100 atoms held, in a cell of 1.61 nm² by 32.5 Å, with a dipole correction. Its k-mesh is 2×2 shifted for structures and 3×3 shifted for energies, which are extrapolated from a Gaussian smearing of 0.2 eV. Each energy had a search for lower electronic states. rev-vdW-DF2's also tested for a magnet, and the other methods have spin only where it found one. In a bond or a structure the slab's atoms are marked (s) and the layer's (l), and z is from the slab's highest atom under the layer alone. Atoms count as bonded within 1.22 times the sum of their covalent radii plus 0.1 Å, and hollows of different stacking aren't told apart. Wavenumbers are with the slab held still, so by the reduced mass the stretch of a bond to one of its atoms is too low, by up to about half where that atom is much the lighter. The layer is held still too, so the stretch of a heavy atom's bond to one of its light atoms can be several times too low. The layer's copies are spectators, and whatever the equation names is added to them. Every structure has that same count, which stay whole on the slab but are arranged anew, and its energy is taken against the layer alone, as its own search arranged it, which needn't be the lowest way. What is added can squeeze the spectators into the rest of a small cell, which can cost more than on a wide face at this coverage. Only a metal atom that is added, bare or in a complex, may bond to spectators, and not if one of its ligands is their like. Any other bond to one counts as another species, and so as another step. Whether such a layer would form, or last at a process's temperature, isn't tested here.", "the_layer_alone_in_rev-vdW-DF2": {"copies_by_their_bonds": {"C to 1 Ir": 9}}, "known_errors": ["Against 9 binding energies of H, O and small molecules on Ru, Rh and Ir, derived from measurements, the mean absolute error was 0.33 eV (29% of the mean size) in rev-vdW-DF2, 0.49 (43%) in r²SCAN+rVV10, 0.33 (29%) in optB88-vdW and 0.29 (25%) in RPBE. In rev-vdW-DF2, all of them were too strong. RPBE's error is mostly that of NH₃ and two alkanes, which it binds too weakly or not at all. In rev-vdW-DF2, 7 differences between them of over 0.2 eV (0.61 on average) were 25% off, and 100% had the right sign. So rev-vdW-DF2 missed our pass mark (0.2 eV and 25%, with differences under 50% off and 85% right in sign). Trends between faces are barely tested. No measured case had a halogen, a precursor or a large ligand, or was on Mo or a compound.", "In all 26 whole reactions that were checked against tabulated enthalpies (of metal halides, carbonyls and RuO₄), all four methods put the way from the gaseous precursor to the film too far uphill, by a mean 1.6 to 1.9 eV a molecule (47% to 57% of the mean size). Their spread doesn't show this error, and how it's shared among the steps is unknown.", "That check is of clean faces. Among spectators only two values were checked, water's binding among O on Ru and CO's barrier to burning among O on Rh (with 0.44 of a layer, against the measured 0.5), and the mean absolute error was 0.18 eV (20% of the mean size) in rev-vdW-DF2, 0.33 (37%) in r²SCAN+rVV10, 0.18 (21%) in optB88-vdW and 0.27 (30%) in RPBE. These are too few for a pass.", "A lower arrangement may exist. A fragment that is no step's reactant has seldom had such a start.", "Of 161 random states and tops on covered faces, a search twice as long from another seed found one lower by over 0.1 eV for 29 (18%), by 1.12 eV at most, and only a higher one for 25. It found one for 1 of the 2 that had none.", "In 14 random cases with no spin in the narrower cells, VASP's r²SCAN+rVV10 gave the saddles' heights over their two ends within 0.008 eV of this program's on average (1.0% of their mean size), and 0.04 eV at worst."], "search": "The learned potential PET-MAD relaxed 56 starts, and then 32 changes to the lowest. The starts brought the free molecule down onto the layer or into a hole in it, or took its poses from the clean face, so a lower form may lie behind a barrier. Another learned potential relaxed the lowest again. DFT relaxed 5 of the proposed structures.", "reaction": "Ir(EtCp)(CO)2(g) → Ir(EtCp)(CO)2*", "its_energy_eV": {"covered": {"rev-vdW-DF2": -2.66, "r²SCAN+rVV10": -3.23, "optB88-vdW": -2.71, "signs": "differ, but only by RPBE's"}, "clean": {"rev-vdW-DF2": -3.63, "r²SCAN+rVV10": -4.21, "optB88-vdW": -3.58, "RPBE": -1.08}}, "rise_from_the_clean_face_eV": {"rev-vdW-DF2": 0.98, "r²SCAN+rVV10": 0.99, "optB88-vdW": 0.87, "signs": "agree"}, "in_rev-vdW-DF2": {"bonded": "Ir to 3 Ir; C to 1 Ir (×2)", "bonded_on_the_clean_face": "Ir to 3 Ir; C to 1 Ir (×5)", "bonds_to_the_slab_Å": {"Ir1–Ir(s)": [2.61, 2.71, 3.01], "C18–Ir(s)": [1.97], "C20–Ir(s)": [2.05]}, "own_bonds_Å": {"C2–C6": 1.52, "Ir1–C9": 2.28, "C6–C9": 1.5, "Ir1–C10": 2.23, "C9–C10": 1.45, "Ir1–C12": 2.26, "C10–C12": 1.43, "Ir1–C14": 2.32, "C12–C14": 1.43, "Ir1–C16": 2.28, "C9–C16": 1.44, "C14–C16": 1.43, "Ir1–C18": 2.06, "C18–O19": 1.19, "Ir1–C20": 2.14, "C20–O21": 1.19}, "bader_charge_e": 0.1, "bader_charges_e": {"Ir1": 0.46, "C2": 0.02, "C6": 0.06, "C9": -0.06, "C10": -0.09, "C12": -0.06, "C14": -0.07, "C16": -0.09, "C18": 0.81, "O19": -1.09, "C20": 0.78, "O21": -1.09}, "work_function_eV": {"the_layer_alone": 6.1, "with_it": 5.27}, "wavenumbers_cm-1": "46 63 74 77 84 101 111 127 130 176 230 239 262 267 280 292 300 354 406 425 443 479 494 539 542 565 614 765 791 809 841 857 887 922 972 1015 1029 1043 1052 1064 1184 1213 1248 1294 1333 1356 1369 1382 1417 1443 1449 1454 1709 1769 2906 2922 2984 3004 3037 3142 3154 3163 3171", "to_the_nearest_spectators_Å": ["H17–O(l) 2.51", "H13–O(l) 2.55", "H5–O(l) 2.68"], "structure_Å": "Ir1 0.00 0.00 2.06; C2 -2.97 -2.41 3.62; H3 -2.48 -3.37 3.85; H4 -2.98 -2.28 2.52; H5 -4.01 -2.48 3.95; C6 -2.27 -1.24 4.30; H7 -2.26 -1.40 5.39; H8 -2.81 -0.30 4.14; C9 -0.84 -1.06 3.89; C10 0.02 0.03 4.28; H11 -0.29 0.92 4.83; C12 1.36 -0.27 3.85; H13 2.23 0.37 3.99; C14 1.34 -1.53 3.18; H15 2.19 -2.05 2.75; C16 -0.02 -1.99 3.17; H17 -0.37 -2.92 2.72; C18 0.92 1.84 1.85; O19 1.42 2.58 2.63; C20 -1.80 1.15 1.86; O21 -2.40 1.54 2.81; Ir(s) 1.80 -0.81 -0.21; Ir(s) 0.55 1.59 -0.07; Ir(s) -0.91 -0.85 -0.24; Ir(s) -2.23 1.53 -0.11; O(l) -0.86 -5.37 2.95; O(l) 4.40 -0.47 2.96; O(l) -5.99 -0.96 2.95"}, "notes": ["Ir(EtCp)(CO)2* is bound differently on the clean face (Ir to 3 Ir; C to 1 Ir (×5)), so the two faces' values are of unlike states."], "doubts": ["Some of these results are doubtful; see the notes after them."], "notes_on_the_results": {"doubts": ["Ir(EtCp)(CO)2* on the clean face has a ring that lies on the slab, and holds its Ir by only one carbon, so it's well on the way to splitting."]}, "run_times": ["a search for a fragment's layers with the learned potential PET-MAD (212 atoms): 5,103 s on 16 vCPUs (AMD EPYC).", "anneals by molecular dynamics, and relaxations with a learned potential, and not DFT (168 atoms): 141 s on one shared H100.", "relaxations with a learned potential, and not DFT, 2 runs (168 to 189 atoms): 1 s each on one shared H100.", "rev-vdW-DF2 relaxation of a slab in our DFT code, 9 runs (168 to 189 atoms): 200 to 2,806 s each on 16 vCPUs (AMD EPYC, Intel Xeon).", "a run of our DFT code that needed more memory, 6 runs (168 to 189 atoms): 357 to 938 s each on 16 vCPUs (Intel Xeon).", "rev-vdW-DF2 single point on a slab in our DFT code, with a search for lower electronic states, 4 runs (168 to 189 atoms): 722 to 1,028 s each on 32 vCPUs (AMD EPYC, Intel Xeon).", "a search for a fragment's poses with the learned potential PET-MAD (171 atoms): 3,372 s on 16 vCPUs (AMD EPYC).", "a search for a fragment's poses among spectators with the learned potential PET-MAD (189 atoms): 3,849 s on 16 vCPUs (Intel Xeon).", "r²SCAN+rVV10 single point on a slab in our DFT code, with a search for lower electronic states, 4 runs (168 to 189 atoms): 857 to 2,448 s each on 16 vCPUs (AMD EPYC, Intel Xeon).", "optB88-vdW single point on a slab in our DFT code, with a search for lower electronic states, 4 runs (168 to 189 atoms): 270 to 543 s each on 16 vCPUs (AMD EPYC, Intel Xeon).", "RPBE single point on a slab in our DFT code, with a search for lower electronic states, 4 runs (168 to 189 atoms): 236 to 795 s each on 16 vCPUs (AMD EPYC, Intel Xeon).", "rev-vdW-DF2 single point on a slab in our DFT code, with a search for lower electronic states, 2 runs (168 atoms): 229 to 275 s each on 16 vCPUs (Intel Xeon).", "a run of our DFT code that needed more memory, 2 runs (189 atoms): 486 to 567 s each on 32 vCPUs (AMD EPYC).", "rev-vdW-DF2 single point on a slab in our DFT code, with a search for lower electronic states, 2 runs (189 atoms): 802 to 871 s each on 60 vCPUs (AMD EPYC).", "rev-vdW-DF2 force constants of an adsorbate by finite differences in our DFT code, 4 runs (189 atoms): 2,754 to 7,279 s each on 16 vCPUs (Intel Xeon).", "rev-vdW-DF2 relaxation with a molecule's height held in our DFT code, with the learned potential PET-MAD choosing the steps (189 atoms): 1,786 s on 16 vCPUs (AMD EPYC)."]}